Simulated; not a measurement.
{"formula": "BaCuMg2S4", "space_group": "Cmcm", "property": "optical response and colour of a metal", "method": {"name": "r²SCAN", "program": "dft", "known_error": "In our tests on 21 metals, its reflectance near 633 nm missed the measured one by 4 percentage points in the median, but by 19 to 28 in copper, TiN and AuAl₂, and in an earlier test by 38 in VN."}, "notes": ["The spectrum is that of independent particles, without local fields or spin–orbit coupling. The free electrons' damping isn't calculated, but taken as 0.1 eV. The transitions between bands are smeared by 0.1 eV, and their lifetimes, which would smooth peaks and dips, are left out.", "A reflectance is a flat surface's at normal incidence, and the colour is that of its mirror reflection in daylight. They and ε are means over polarisations. The film is free-standing and has that mean ε, and the sunlight is AM1.5G. The sphere is far smaller than the wavelength, and a value for a range is a mean over photon energy.", "The lowest plasmon is taken as the first energy at which ε₁ rises through zero with an ε₂ under 2, or under 5 if that zero is sharp. The strongest peak of energy loss can lie far higher. Over 8 eV ε₁ often grazes zero, so the plasmon can be many eV wide, and another zero could have counted. Its energy hasn't been tested against measurement."], "structure": {"cell": {"a": 3.828, "b": 13.15, "c": 13.149}, "sites": [["Ba", "4c", 0, 0.1159, 0.25], ["Cu", "4c", 0, 0.841, 0.25], ["Mg", "8f", 0, 0.3742, 0.0512], ["S", "4a", 0, 0, 0], ["S", "4c", 0, 0.4308, 0.25], ["S", "8f", 0, 0.2565, 0.6077]], "relaxed_in": "r²SCAN", "starting_structure": "a calculated one from the Alexandria database"}, "values": {"unscreened_plasma_energy_of_free_electrons_eV": 1.75, "least_unscreened_plasma_energy_over_polarisations_eV": 0.82, "polarisation_of_plasmon_and_onset": "along a", "lowest_plasmon_eV": 14.32, "interband_onset_eV": null, "reflectance_percent": {"450 nm": 14, "550 nm": 10, "633 nm": 12, "650 nm": 13}, "permittivity_at_633_nm": {"ε1": 3.1, "ε2": 1.7}, "interband_ε2": {"0.5 eV": 18, "0.75 eV": 2.4, "1 eV": 3.4, "1.25 eV": 1.6, "1.5 eV": 1.1, "2 eV": 1.5, "3 eV": 0.42, "5 eV": 6.2}, "colour_CIELAB": {"L*": 39, "a*": 7, "b*": -9, "C*": 11}, "sunlight_absorbed_by_an_opaque_piece_percent": 79, "daylight_through_a_10_nm_film_percent": 89, "width_of_hyperbolic_range_eV": 0.06, "absorption_of_a_small_sphere_in_water_um2_per_um3": {"400 to 700 nm": 3.7, "700 to 1350 nm": 13}, "mean_interband_ε2_from_800_to_2500_nm": 3.6}, "ground_state": {"method": "r²SCAN", "program": "dft", "energy_above_hull_meV_per_atom": 103, "magnetic_order": "none"}, "notes_on_the_results": {"notes": ["The free electrons' plasma energy is 1.75 eV (2.5 along a, 0.8 along b and 1.5 along c). The plasmon is given for light polarised along a, where the crystal conducts best. That polarisation's ε₁ first rises through zero at 1.25 eV, but with an ε₂ of 2.8 that is too damped to count as a plasmon. With such a loss a zero counts only if its width is under a fifth of its energy, and this one's width is 1.05 eV. The lowest zero that is sharp, or has little loss, is the plasmon at 14.32 eV. By axis, the lowest plasmons are: none under 8 eV (a zero at 1.25 eV is too damped) along a, none under 8 eV (a zero at 0.59 eV is too damped) along b and 1.21 eV along c.", "Up to 8 eV, the mean ε₂ of the transitions between bands has local peaks of 1.9 at 1.9 eV and 8.7 at 5.8 eV. For light polarised along a, the ε₂ of the transitions between bands is already over 1 at 0.3 eV, the lowest energy that is looked at, so no onset is given. But it falls under 1 higher up. Counting only energies below 5 eV, it stays there longest from 2.27 eV, and that stretch ends at 3.96 eV. A clear window, in which it stays under 1 just above the plasmon, is looked for only where the plasmon lies under 5 eV.", "At 633 nm, depending on the polarisation, it reflects 13% along a, 13% along b and 10% along c, a contrast of 3 points.", "Between 0.5 and 5 eV, a small sphere of it in water absorbs with its most prominent peak at 1.00 eV, where its cross-section for each volume is 36 μm² per μm³ and ε is −3.3 + 1.4i for the polarisation that absorbs most. The sphere's plasmon needs ε₁ near −3.5 and a small ε₂.", "From 0.72 eV to 0.78 eV the crystal is hyperbolic: ε₁ is negative for one polarisation and positive for another, and in both larger in size than ε₂. The loss matters least at 0.76 eV, where ε is −9.0 + 2.7i along a, 4.2 + 4.1i along b and −12 + 2.4i along c. Its lower end is set by the positive ε₁, and just beyond it ε is 3.5 + 3.5i along b. Its upper end is set by the positive ε₁, and just beyond it ε is 4.4 + 4.4i along b."]}, "run_times": {"this_property": ["r²SCAN single point with independent-particle optics (16 atoms, 192 k-points, 179 bands, k·p interpolation between the k-points): 48 s on 16 vCPUs (AMD EPYC)."]}}